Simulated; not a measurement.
{"formula": "YbFe2O4", "space_group": "R-3m", "property": "relaxed structure and ground state", "method": {"name": "RPBE", "program": "dft", "in_general": "The crystal is relaxed with density functional theory in a plane-wave PAW code, using RPBE, a GGA functional, with spin. DFT starts from a learned potential's guess (PET-MAD or PET-OMat) where that lies near the starting structure, and from the starting structure too where the guess goes far. A few collinear magnetic orders are tried wherever a moment survives, and the relaxation keeps the starting symmetry unless such an order lowers it. All this is at 0 K, for perfectly ordered crystals, without zero-point energy, spin–orbit coupling, a Hubbard U or long-range dispersion forces.", "caveats": ["The ground state's runs didn't search the filling of the open d or f shell, so a state of lower energy, perhaps with a gap, may have been missed."]}, "notes": ["Yb's 4f electrons are in the valence. Functionals often place such levels poorly, and we haven't tested RPBE on them."], "structure": {"cell": {"a": 3.487, "c": 25.725}, "sites": [["Yb", "3a", 0, 0, 0], ["Fe", "6c", 0, 0, 0.2152], ["O", "6c", 0, 0, 0.1299], ["O", "6c", 0, 0, 0.2892]], "relaxed_in": "RPBE", "starting_structure": "a measured one from the Crystallography Open Database", "before_relaxation": {"space_group": "R-3m", "cell": {"a": 3.455, "c": 25.054}, "sites": [["Yb", "3a", 0, 0, 0], ["Fe", "6c", 0, 0, 0.215], ["O", "6c", 0, 0, 0.1292], ["O", "6c", 0, 0, 0.2925]]}}, "values": {"volume_Å3_per_atom": 12.9, "density_g_per_cm3": 6.41, "formation_energy_eV_per_atom": -1.718, "band_gap_eV": 0.0, "magnetic_order": "ferrimagnetic", "net_spin_moment_μB_per_formula_unit": 0.49, "largest_atomic_spin_moment_μB": 3.39}, "measured": ["Measured at an unlisted temperature: a = 3.455 Å and c = 25.054 Å (Kato et al., Zeitschrift für Kristallographie, 1975; COD 9008251). The relaxed volume is 4.6% larger. In the measured cell, the relaxed fractional coordinates put every atom within 0.09 Å of its measured place."], "notes_on_the_results": {"notes": ["Relaxed YbFe₂O₄: space group R-3m, 7 atoms in the primitive cell, 12.90 Å³ per atom, 6.41 g/cm³", "Neighbours: Yb has 6 O at 2.31 Å [YbO₆ octahedron, angles 82 to 98°]. Fe has 5 O (1 at 1.90, 3 at 2.04 and 1 at 2.20 Å) [FeO₅ trigonal bipyramid]. O1 has 4 Fe (3 at 2.04 and 1 at 2.20 Å). O2 has 1 Fe at 1.90 Å and 3 Yb at 2.31 Å. The shortest Fe–Fe distance is 3.21 Å, Yb–Yb 3.49 Å and Yb–Fe 3.64 Å.", "Formation energy: −1.718 eV per atom, from fcc Yb (space group Fm-3m), ferromagnetic bcc Fe (space group Im-3m) and O₂ molecules.", "Magnetism: ferrimagnetic, with a net moment of 0.49 μB per formula unit (μ₀M = 0.063 T). Spins are opposed in 2/3 of the Fe–Fe pairs at 3.21 Å and in 2/3 at 3.49 Å. The moments within atomic spheres, whose radii are about 0.4 of each atom's shortest bond and so grow with it, are Yb 0.47, Fe ±3.39, O1 ±0.02, O2 ±0.17 μB.", "This is the lowest state found from 16 collinear starts. On the structure relaxed from parallel spins, rougher runs with fewer k-points give the states these energies in meV per Fe, by the share of pairs that are opposed: 1/3 of Fe–Fe at 3.17 Å, 2/3 at 6.37 Å and 1/3 of Fe–Yb at 3.64 Å, −116; this order (2/3 of Fe–Fe at 3.17 Å, 1/3 at 6.37 Å and half of Fe–Yb at 3.64 Å), −116; 1/3 of Fe–Fe at 3.17 Å, 1/3 at 6.37 Å and half of Fe–Yb at 3.64 Å, −115; all of Fe–Fe at 3.17 Å, all at 6.37 Å and half of Fe–Yb at 3.64 Å, −15.8; parallel, 0. With each relaxed and with the full k-points, this state lies 135 meV per Fe below parallel spins. The order that is lowest in the list ends 4.4 meV per Fe above this one. The list leaves out further states, from −109 up.", "This order strains the crystal by up to 0.5% and shifts atoms by up to 0.06 Å, which is averaged out in the structure above. Before that averaging, half of Fe has 5 O at 1.90 to 2.21 Å and half has 5 O at 1.90 to 2.19 Å.", "Band gap (RPBE): none, so it is a metal. The density of states at the Fermi level, averaged over about 0.1 eV, is 1.14 per eV per atom. Its spin polarisation is 65%, in favour of the minority spin. It isn't a half-metal: the majority spin has a gap of 0.22 eV, but the Fermi level lies 0.13 eV above it."]}, "run_times": {"this_calculation": ["RPBE single point, 16 runs: from 6 s (7 atoms, 256 k-points, light settings) to 97 s (14 atoms, 121 k-points, spin-polarised, light settings) on 4 vCPUs, summing to 10 min.", "RPBE single point, 7 runs (14 atoms, spin-polarised): from 60 s to 3.7 min (both of those: 128 k-points, light settings) on 16 vCPUs (AMD EPYC), summing to 12 min.", "RPBE relaxation, 3 runs (spin-polarised): from 59 s (7 atoms, 578 k-points, 8 steps) to 8.3 min (14 atoms, 225 k-points, 7 steps) on 16 vCPUs (AMD EPYC), summing to 11 min.", "RPBE single point, with its SCF unconverged, 2 runs (14 atoms, 128 k-points, spin-polarised, light settings): 1.9 to 9.0 min each on 4 vCPUs.", "RPBE relaxation, with its SCF unconverged (14 atoms, 225 k-points, spin-polarised): 34 s on 16 vCPUs (AMD EPYC).", "RPBE single point with band energies, 2 runs (14 atoms, 588 k-points, spin-polarised): 2.4 min (bands at 51 k-points) and 3.2 min (bands at 341 k-points) on 16 vCPUs (AMD EPYC).", "Together these used 9.3 vCPU-hours."]}}